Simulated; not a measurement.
{"material": "amorphous Hf₀.₆Ga₀.₄O₁.₃₁N₀.₃₃ on SiGe₃", "family": "amorphous insulators on silicon, germanium and other cubic channels", "design": {"channel": "SiGe3", "host": "Hf", "guest": "Ga", "share": 0.4, "nitrogen": 0.2}, "what": "one periodic stack of amorphous Hf₀.₆Ga₀.₄O₁.₃₁N₀.₃₃ and SiGe₃(001), with two interfaces", "formula": "Ga20Hf30Ge64N20O76Si24", "method": "A stack is periodic, with two abrupt interfaces on SiGe₃(001), and has no native oxide, interlayer, hydrogen or fixed charge. The insulator has just enough extra anions to take the electrons of the faces' cut bonds. The channel is an unstrained, ordered cell of eight atoms, and not a random alloy. The insulator was melted and quenched between the faces by the learned potential PET-MAD, with every mass set to 25 u, under restraints that keep the channel whole, its back bonds free of anions, the anions apart and the film unpolarised. Then r²SCAN relaxed it for up to about eight steps at one k-point, with the channel's inner planes held, and lined up the two sides by the potentials at their atoms. The insulator's edges are medians over 6 cells of the glass alone, which PET-MAD quenched and r²SCAN relaxed. They are from PBE0 with 1/ε∞ of exact exchange, in one snapshot of PET-MAD's zero-point and 300 K vibrations. The channel's edges are HSE06's at r²SCAN's lattice, with the valence edge raised as spin–orbit coupling raises r²SCAN's. The code is our DFT code, but for the channel's lattice and spin–orbit shift and the glass's ε∞, which are VASP's.", "check_against_measurements": {"summary": "This method failed its check, against internal photoemission from one group on 12 channels and photoemission from seven groups on silicon. Between channels, a change in the insulator's conduction edge over the channel's valence edge was 0.68 eV off (root mean square), where 0.5 was allowed and predicting no change gives 0.70. A change of insulator was 0.69 eV off for electrons, against 0.64, and 0.87 for holes, against 0.92. Without silica, both were about twice as far off as predicting no change. Against internal photoemission, the conduction edges of insulators other than silica lay 0.5 eV too low on silicon, on average, and 0.5 eV too high on germanium. Barriers for holes were 0.7 eV too high on average, and Al₂O₃'s and HfO₂'s on silicon 0.9 to 2.3 eV too high. Nine of the alloy channels weren't compared, SiGe among them. The channel's gap, which the barrier for electrons subtracts, is unchecked, as are the density, the permittivity and the bonds.", "properties": {}}, "caveats": ["The potential feels no long-range field, and it sets where the ions near the interface end up, and so the interface's dipole. Melting eight pairs again in r²SCAN moved their mean barriers by up to 0.7 eV, and the standard errors leave that out.", "A stack has a gap if r²SCAN gives it over 0.3 eV at its one k-point. The others are averaged in, and the mean is unsound if they are the majority.", "By our own rule, a cell is partly crystallised if its cations' strongest Bragg peak is over half a perfect crystal's. Glassy ones have 0.15 to 0.4 of it, and some lie between.", "The hybrid's gaps of these glasses can miss those of real films by about 2 eV either way. Silica's is 9.9 eV against a measured 8.9 (Afanas'ev and Stesmans, 2000)."], "this_stack": {"electron_barrier_ev": 1.598, "hole_barrier_ev": 2.346, "r2scan_gap_at_one_k_point_ev": 0.46}, "mean_of_all_stacks": {"electron_barrier_ev": 1.472, "hole_barrier_ev": 2.472, "percent_with_a_gap": 80.0}, "partly_crystallised": false, "strongest_bragg_peak_of_the_cations": 0.228, "mean_atom_of_the_channel_faces": {"bonds_to_insulator_anions": 1.875, "bonds_to_insulator_cations": 0.062, "bonds_along_the_face": 0.0, "share_with_under_four_bonds": 0.125}, "largest_force_left_ev_angstrom": 0.117, "quench_ps": 14.1, "structure_from_learned_potential": {"lattice_angstrom": [[11.229, 0.0, 0.0], [0.0, 11.229, 0.0], [0.0, 0.0, 31.61]], "sites_fractional": [["Ge", 0.0044, 0.0029, 0.435], ["Ge", 0.1912, 0.2339, 0.4462], ["Ge", 0.9655, 0.4664, 0.4405], ["Ge", 0.2476, 0.7578, 0.4384], ["Ge", 0.5445, 0.0337, 0.4487], ["Ge", 0.7448, 0.2421, 0.4326], ["Ge", 0.5428, 0.5029, 0.4539], ["Ge", 0.7905, 0.7931, 0.4576], ["Ge", 0.3711, 0.127, 0.4072], ["Ge", 0.3888, 0.618, 0.4058], ["Ge", 0.8732, 0.1185, 0.3912], ["Ge", 0.8604, 0.6324, 0.4041], ["Si", 0.1198, 0.3785, 0.397], ["Si", 0.1276, 0.8762, 0.392], ["Si", 0.6168, 0.3761, 0.3962], ["Si", 0.6394, 0.8802, 0.4038], ["Si", 0.2556, 0.0047, 0.356], ["Si", 0.2557, 0.5023, 0.3581], ["Si", 0.7444, 0.9942, 0.3535], ["Si", 0.7464, 0.501, 0.3564], ["Ge", 0.0014, 0.252, 0.353], ["Ge", 0.9963, 0.7449, 0.3556], ["Ge", 0.4905, 0.2477, 0.3567], ["Ge", 0.5062, 0.7532, 0.3598], ["Ge", 0.1264, 0.1236, 0.3108], ["Ge", 0.3736, 0.3764, 0.3108], ["Ge", 0.1264, 0.6236, 0.3108], ["Ge", 0.3736, 0.8764, 0.3108], ["Ge", 0.6264, 0.1236, 0.3108], ["Ge", 0.8736, 0.3764, 0.3108], ["Ge", 0.6264, 0.6236, 0.3108], ["Ge", 0.8736, 0.8764, 0.3108], ["Ge", 0.0014, 0.9986, 0.2654], ["Ge", 0.2486, 0.2514, 0.2654], ["Ge", 0.0014, 0.4986, 0.2654], ["Ge", 0.2486, 0.7514, 0.2654], ["Ge", 0.5014, 0.9986, 0.2654], ["Ge", 0.7486, 0.2514, 0.2654], ["Ge", 0.5014, 0.4986, 0.2654], ["Ge", 0.7486, 0.7514, 0.2654], ["Ge", 0.3736, 0.1236, 0.221], ["Ge", 0.3736, 0.6236, 0.221], ["Ge", 0.8736, 0.1236, 0.221], ["Ge", 0.8736, 0.6236, 0.221], ["Si", 0.1264, 0.3764, 0.221], ["Si", 0.1264, 0.8764, 0.221], ["Si", 0.6264, 0.3764, 0.221], ["Si", 0.6264, 0.8764, 0.221], ["Si", 0.2486, 0.9986, 0.1776], ["Si", 0.2486, 0.4986, 0.1776], ["Si", 0.7486, 0.9986, 0.1776], ["Si", 0.7486, 0.4986, 0.1776], ["Ge", 0.0014, 0.2514, 0.1776], ["Ge", 0.0014, 0.7514, 0.1776], ["Ge", 0.5014, 0.2514, 0.1776], ["Ge", 0.5014, 0.7514, 0.1776], ["Ge", 0.1264, 0.1236, 0.1332], ["Ge", 0.3736, 0.3764, 0.1332], ["Ge", 0.1264, 0.6236, 0.1332], ["Ge", 0.3736, 0.8764, 0.1332], ["Ge", 0.6264, 0.1236, 0.1332], ["Ge", 0.8736, 0.3764, 0.1332], ["Ge", 0.6264, 0.6236, 0.1332], ["Ge", 0.8736, 0.8764, 0.1332], ["Ge", 0.9933, 0.0049, 0.0886], ["Ge", 0.2557, 0.2493, 0.0858], ["Ge", 0.0054, 0.4955, 0.086], ["Ge", 0.2506, 0.7471, 0.088], ["Ge", 0.5057, 0.0012, 0.0851], ["Ge", 0.748, 0.2513, 0.0839], ["Ge", 0.5043, 0.498, 0.0873], ["Ge", 0.7522, 0.7518, 0.085], ["Ge", 0.3763, 0.1176, 0.0377], ["Ge", 0.3836, 0.6287, 0.0438], ["Ge", 0.8718, 0.1209, 0.0379], ["Ge", 0.8699, 0.6077, 0.039], ["Si", 0.1486, 0.3908, 0.042], ["Si", 0.1201, 0.8754, 0.0494], ["Si", 0.626, 0.3808, 0.0388], ["Si", 0.6443, 0.8937, 0.0403], ["Si", 0.2285, 0.9913, 0.0021], ["Si", 0.2836, 0.5048, 0.9937], ["Si", 0.7813, 0.9789, 0.986], ["Si", 0.7174, 0.5227, 0.9917], ["Ge", 0.0352, 0.2379, 0.0056], ["Ge", 0.9737, 0.7738, 0.0074], ["Ge", 0.4775, 0.2796, 0.9942], ["Ge", 0.5256, 0.754, 0.003], ["O", 0.7898, 0.6322, 0.8121], ["O", 0.1521, 0.2766, 0.7899], ["N", 0.5861, 0.4087, 0.6038], ["O", 0.2952, 0.4296, 0.8845], ["O", 0.2774, 0.1141, 0.5466], ["O", 0.7323, 0.4907, 0.9412], ["N", 0.5265, 0.0127, 0.8744], ["N", 0.2803, 0.158, 0.9059], ["N", 0.7339, 0.0831, 0.7557], ["O", 0.7538, 0.9885, 0.6542], ["O", 0.5907, 0.5174, 0.8584], ["Hf", 0.4072, 0.5454, 0.8521], ["Hf", 0.3506, 0.2369, 0.7778], ["N", 0.1066, 0.6402, 0.6417], ["O", 0.5179, 0.1644, 0.7779], ["Hf", 0.537, 0.6884, 0.687], ["O", 0.1205, 0.3237, 0.6841], ["Hf", 0.2494, 0.9774, 0.7609], ["O", 0.2998, 0.4041, 0.6347], ["Hf", 0.3817, 0.8079, 0.6077], ["N", 0.7481, 0.0306, 0.9365], ["O", 0.2451, 0.6678, 0.8726], ["O", 0.3051, 0.7769, 0.5489], ["Hf", 0.0905, 0.5518, 0.7657], ["O", 0.847, 0.3542, 0.4559], ["Hf", 0.1047, 0.1435, 0.9206], ["O", 0.4453, 0.6123, 0.9107], ["Ga", 0.0911, 0.9949, 0.6687], ["Hf", 0.3292, 0.9411, 0.5204], ["O", 0.2472, 0.8351, 0.6427], ["O", 0.2716, 0.8202, 0.7939], ["N", 0.4422, 0.1868, 0.637], ["Ga", 0.7116, 0.4803, 0.8206], ["Ga", 0.9955, 0.8926, 0.5211], ["O", 0.7169, 0.7661, 0.8963], ["O", 0.9399, 0.1827, 0.7861], ["O", 0.6869, 0.5547, 0.4689], ["O", 0.0509, 0.2917, 0.5718], ["N", 0.3587, 0.3812, 0.9738], ["O", 0.6831, 0.7882, 0.7015], ["Hf", 0.4043, 0.4998, 0.7451], ["Ga", 0.0171, 0.763, 0.6118], ["O", 0.3639, 0.6119, 0.7952], ["O", 0.9951, 0.9193, 0.6286], ["O", 0.0336, 0.6605, 0.7191], ["O", 0.5646, 0.6485, 0.7529], ["O", 0.5048, 0.5085, 0.6893], ["Hf", 0.1453, 0.8228, 0.8409], ["O", 0.4935, 0.751, 0.8441], ["Hf", 0.001, 0.3009, 0.6367], ["O", 0.3387, 0.8649, 0.4629], ["Hf", 0.2008, 0.7255, 0.6928], ["O", 0.9021, 0.1595, 0.6334], ["Hf", 0.7187, 0.8153, 0.636], ["Ga", 0.3462, 0.3035, 0.9201], ["O", 0.4201, 0.9622, 0.5782], ["N", 0.0791, 0.1256, 0.464], ["O", 0.1568, 0.892, 0.7122], ["Ga", 0.3589, 0.0403, 0.8713], ["O", 0.487, 0.8035, 0.9502], ["O", 0.9753, 0.4826, 0.4974], ["Ga", 0.5789, 0.0131, 0.7607], ["O", 0.4077, 0.398, 0.8009], ["Hf", 0.8909, 0.9973, 0.7923], ["Hf", 0.8019, 0.4036, 0.7196], ["Hf", 0.1095, 0.14, 0.5305], ["O", 0.0504, 0.2164, 0.8634], ["O", 0.9681, 0.4178, 0.7564], ["Hf", 0.9753, 0.3319, 0.8221], ["Hf", 0.7528, 0.7207, 0.7565], ["Ga", 0.5988, 0.2439, 0.6292], ["N", 0.919, 0.8953, 0.4685], ["O", 0.6956, 0.2566, 0.6773], ["O", 0.8682, 0.6989, 0.6338], ["O", 0.0208, 0.9976, 0.9044], ["O", 0.6923, 0.1427, 0.5811], ["Ga", 0.6735, 0.2219, 0.7914], ["Hf", 0.624, 0.8713, 0.8549], ["Hf", 0.7501, 0.5175, 0.6107], ["Hf", 0.6214, 0.6237, 0.9178], ["N", 0.6253, 0.6395, 0.9837], ["O", 0.9534, 0.0452, 0.5466], ["Ga", 0.1408, 0.126, 0.825], ["Hf", 0.4461, 0.7709, 0.7822], ["O", 0.0218, 0.2738, 0.9515], ["Hf", 0.8075, 0.1153, 0.6947], ["Ga", 0.9544, 0.593, 0.6713], ["O", 0.0599, 0.6889, 0.8059], ["Ga", 0.2216, 0.5421, 0.6131], ["N", 0.8885, 0.4468, 0.6475], ["O", 0.7669, 0.8762, 0.5802], ["O", 0.4921, 0.0051, 0.4999], ["N", 0.8832, 0.8657, 0.9734], ["Hf", 0.8338, 0.0348, 0.5941], ["Hf", 0.8778, 0.9, 0.9063], ["Ga", 0.18, 0.5433, 0.9082], ["Hf", 0.065, 0.2205, 0.7351], ["O", 0.6219, 0.8623, 0.7892], ["Hf", 0.6325, 0.1372, 0.9014], ["O", 0.7961, 0.5429, 0.5542], ["O", 0.9083, 0.2667, 0.7033], ["O", 0.8007, 0.9517, 0.8466], ["O", 0.2648, 0.8948, 0.9671], ["Ga", 0.6388, 0.1741, 0.5252], ["N", 0.19, 0.5314, 0.5562], ["O", 0.1344, 0.0981, 0.9861], ["N", 0.7028, 0.3789, 0.773], ["O", 0.5197, 0.2436, 0.9373], ["O", 0.6904, 0.3374, 0.5223], ["N", 0.0793, 0.9759, 0.8053], ["O", 0.1525, 0.6877, 0.4751], ["O", 0.9842, 0.0615, 0.7113], ["N", 0.304, 0.0888, 0.8158], ["Hf", 0.9538, 0.6028, 0.8525], ["Ga", 0.4532, 0.4698, 0.6346], ["Hf", 0.3247, 0.7604, 0.9274], ["O", 0.9831, 0.7764, 0.8751], ["O", 0.3766, 0.7226, 0.7141], ["O", 0.1655, 0.1246, 0.643], ["O", 0.2351, 0.547, 0.729], ["N", 0.6649, 0.1372, 0.4678], ["O", 0.0327, 0.7612, 0.5536], ["O", 0.4901, 0.227, 0.5439], ["O", 0.1481, 0.956, 0.5177], ["O", 0.3684, 0.3345, 0.7218], ["Ga", 0.7877, 0.4618, 0.504], ["O", 0.4333, 0.9398, 0.7505], ["Ga", 0.0975, 0.4167, 0.5328], ["O", 0.5307, 0.8278, 0.6422], ["O", 0.3809, 0.6227, 0.6235], ["Ga", 0.1745, 0.6789, 0.532], ["O", 0.8081, 0.5821, 0.7174], ["O", 0.6952, 0.2093, 0.8496], ["Hf", 0.29, 0.2359, 0.6712], ["O", 0.6442, 0.6412, 0.6343], ["O", 0.0755, 0.4799, 0.8257], ["O", 0.47, 0.467, 0.5019], ["O", 0.8671, 0.85, 0.7614], ["Ga", 0.5422, 0.3863, 0.545], ["O", 0.0214, 0.541, 0.9044], ["N", 0.2351, 0.6104, 0.9592], ["O", 0.1776, 0.2998, 0.4996], ["N", 0.2404, 0.1389, 0.7288], ["O", 0.854, 0.4378, 0.8485], ["Ga", 0.4062, 0.1307, 0.5833], ["O", 0.273, 0.8926, 0.8817]]}, "structure_after_r2scan": {"lattice_angstrom": [[11.229, 0.0, 0.0], [0.0, 11.229, 0.0], [0.0, 0.0, 31.61]], "sites_fractional": [["Ge", 0.002, 0.9981, 0.4372], ["Ge", 0.1848, 0.2315, 0.4483], ["Ge", 0.9605, 0.4636, 0.4428], ["Ge", 0.2477, 0.7595, 0.4402], ["Ge", 0.5443, 0.0284, 0.4505], ["Ge", 0.7444, 0.2373, 0.434], ["Ge", 0.5407, 0.4961, 0.4555], ["Ge", 0.7858, 0.7895, 0.4672], ["Ge", 0.3687, 0.1243, 0.408], ["Ge", 0.3898, 0.6194, 0.407], ["Ge", 0.8737, 0.1158, 0.3921], ["Ge", 0.8548, 0.6341, 0.4058], ["Si", 0.1182, 0.3783, 0.398], ["Si", 0.1257, 0.8734, 0.3932], ["Si", 0.6177, 0.3722, 0.3968], ["Si", 0.6453, 0.8718, 0.4044], ["Si", 0.2527, 0.0023, 0.3567], ["Si", 0.2561, 0.5027, 0.3591], ["Si", 0.7425, 0.9929, 0.3543], ["Si", 0.7469, 0.5007, 0.3574], ["Ge", 0.0008, 0.2511, 0.3538], ["Ge", 0.9933, 0.743, 0.3567], ["Ge", 0.4897, 0.2456, 0.3572], ["Ge", 0.5065, 0.7543, 0.3598], ["Ge", 0.1264, 0.1236, 0.3108], ["Ge", 0.3736, 0.3764, 0.3108], ["Ge", 0.1264, 0.6236, 0.3108], ["Ge", 0.3736, 0.8764, 0.3108], ["Ge", 0.6264, 0.1236, 0.3108], ["Ge", 0.8736, 0.3764, 0.3108], ["Ge", 0.6264, 0.6236, 0.3108], ["Ge", 0.8736, 0.8764, 0.3108], ["Ge", 0.0014, 0.9986, 0.2654], ["Ge", 0.2486, 0.2514, 0.2654], ["Ge", 0.0014, 0.4986, 0.2654], ["Ge", 0.2486, 0.7514, 0.2654], ["Ge", 0.5014, 0.9986, 0.2654], ["Ge", 0.7486, 0.2514, 0.2654], ["Ge", 0.5014, 0.4986, 0.2654], ["Ge", 0.7486, 0.7514, 0.2654], ["Ge", 0.3736, 0.1236, 0.221], ["Ge", 0.3736, 0.6236, 0.221], ["Ge", 0.8736, 0.1236, 0.221], ["Ge", 0.8736, 0.6236, 0.221], ["Si", 0.1264, 0.3764, 0.221], ["Si", 0.1264, 0.8764, 0.221], ["Si", 0.6264, 0.3764, 0.221], ["Si", 0.6264, 0.8764, 0.221], ["Si", 0.2486, 0.9986, 0.1776], ["Si", 0.2486, 0.4986, 0.1776], ["Si", 0.7486, 0.9986, 0.1776], ["Si", 0.7486, 0.4986, 0.1776], ["Ge", 0.0014, 0.2514, 0.1776], ["Ge", 0.0014, 0.7514, 0.1776], ["Ge", 0.5014, 0.2514, 0.1776], ["Ge", 0.5014, 0.7514, 0.1776], ["Ge", 0.1264, 0.1236, 0.1332], ["Ge", 0.3736, 0.3764, 0.1332], ["Ge", 0.1264, 0.6236, 0.1332], ["Ge", 0.3736, 0.8764, 0.1332], ["Ge", 0.6264, 0.1236, 0.1332], ["Ge", 0.8736, 0.3764, 0.1332], ["Ge", 0.6264, 0.6236, 0.1332], ["Ge", 0.8736, 0.8764, 0.1332], ["Ge", 0.9929, 0.0037, 0.0892], ["Ge", 0.2552, 0.2482, 0.0866], ["Ge", 0.0035, 0.4955, 0.0868], ["Ge", 0.2497, 0.7464, 0.0892], ["Ge", 0.5044, 0.0013, 0.0861], ["Ge", 0.7479, 0.2496, 0.0849], ["Ge", 0.5038, 0.4988, 0.0874], ["Ge", 0.7516, 0.7513, 0.085], ["Ge", 0.3735, 0.1151, 0.0385], ["Ge", 0.3779, 0.6271, 0.044], ["Ge", 0.8697, 0.1183, 0.0385], ["Ge", 0.8681, 0.6037, 0.0386], ["Si", 0.1452, 0.3884, 0.0433], ["Si", 0.1196, 0.873, 0.0505], ["Si", 0.6249, 0.377, 0.0398], ["Si", 0.6396, 0.8921, 0.0407], ["Si", 0.2264, 0.9877, 0.0035], ["Si", 0.2762, 0.5003, 0.9958], ["Si", 0.7763, 0.978, 0.9876], ["Si", 0.7111, 0.5193, 0.9927], ["Ge", 0.0333, 0.2349, 0.0081], ["Ge", 0.9667, 0.7756, 0.0102], ["Ge", 0.4728, 0.2778, 0.9966], ["Ge", 0.5207, 0.7508, 0.0045], ["O", 0.7778, 0.6258, 0.8159], ["O", 0.1419, 0.2703, 0.7929], ["N", 0.5817, 0.4023, 0.6066], ["O", 0.2813, 0.4197, 0.8876], ["O", 0.2706, 0.1138, 0.5497], ["O", 0.7224, 0.4904, 0.9422], ["N", 0.5183, 0.0079, 0.8778], ["N", 0.2715, 0.1493, 0.9098], ["N", 0.7233, 0.077, 0.7582], ["O", 0.7492, 0.98, 0.6568], ["O", 0.5786, 0.5115, 0.8611], ["Hf", 0.395, 0.5331, 0.8549], ["Hf", 0.3408, 0.2306, 0.7811], ["N", 0.1053, 0.6366, 0.6437], ["O", 0.5074, 0.1581, 0.7807], ["Hf", 0.5309, 0.6821, 0.6892], ["O", 0.1141, 0.3249, 0.6889], ["Hf", 0.2402, 0.971, 0.7637], ["O", 0.2936, 0.4009, 0.6373], ["Hf", 0.3788, 0.8035, 0.6091], ["N", 0.7414, 0.0289, 0.9384], ["O", 0.2342, 0.6589, 0.8747], ["O", 0.302, 0.776, 0.5503], ["Hf", 0.0808, 0.5439, 0.768], ["O", 0.8454, 0.3485, 0.458], ["Hf", 0.0954, 0.1377, 0.923], ["O", 0.4323, 0.6008, 0.9134], ["Ga", 0.0763, 0.9913, 0.673], ["Hf", 0.3265, 0.9413, 0.5226], ["O", 0.2484, 0.8268, 0.6461], ["O", 0.2604, 0.8118, 0.7957], ["N", 0.432, 0.1833, 0.6406], ["Ga", 0.7008, 0.4728, 0.8241], ["Ga", 0.9938, 0.8917, 0.5239], ["O", 0.7087, 0.7638, 0.8989], ["O", 0.9295, 0.1771, 0.7889], ["O", 0.6848, 0.5452, 0.4711], ["O", 0.0472, 0.2891, 0.5749], ["N", 0.3531, 0.3769, 0.9765], ["O", 0.676, 0.7813, 0.7043], ["Hf", 0.398, 0.4952, 0.7483], ["Ga", 0.013, 0.7582, 0.6141], ["O", 0.3587, 0.6056, 0.7986], ["O", 0.9889, 0.9131, 0.632], ["O", 0.0263, 0.6507, 0.7208], ["O", 0.5556, 0.6424, 0.7558], ["O", 0.4956, 0.5026, 0.6918], ["Hf", 0.1346, 0.8151, 0.843], ["O", 0.4833, 0.7507, 0.8482], ["Hf", 0.9986, 0.2881, 0.64], ["O", 0.3368, 0.8682, 0.4649], ["Hf", 0.1957, 0.721, 0.6959], ["O", 0.8903, 0.1538, 0.6355], ["Hf", 0.7162, 0.8066, 0.6391], ["Ga", 0.3356, 0.296, 0.9236], ["O", 0.4137, 0.9611, 0.5811], ["N", 0.0757, 0.1218, 0.4657], ["O", 0.1481, 0.8866, 0.7143], ["Ga", 0.3498, 0.0328, 0.8744], ["O", 0.486, 0.7893, 0.9496], ["O", 0.9703, 0.4787, 0.4998], ["Ga", 0.5686, 0.0072, 0.7635], ["O", 0.3978, 0.3908, 0.8046], ["Hf", 0.8826, 0.9906, 0.7934], ["Hf", 0.7958, 0.3975, 0.7229], ["Hf", 0.1037, 0.1379, 0.533], ["O", 0.041, 0.2113, 0.8666], ["O", 0.9593, 0.409, 0.7595], ["Hf", 0.9644, 0.3253, 0.8251], ["Hf", 0.7429, 0.7118, 0.7595], ["Ga", 0.5893, 0.2394, 0.6322], ["N", 0.9156, 0.8965, 0.4716], ["O", 0.6861, 0.2508, 0.6802], ["O", 0.8661, 0.6902, 0.6363], ["O", 0.0138, 0.991, 0.907], ["O", 0.6818, 0.1322, 0.5827], ["Ga", 0.6644, 0.2159, 0.7933], ["Hf", 0.6158, 0.8679, 0.8572], ["Hf", 0.7473, 0.5093, 0.6139], ["Hf", 0.6076, 0.6247, 0.9205], ["N", 0.6187, 0.6344, 0.987], ["O", 0.9496, 0.0425, 0.5502], ["Ga", 0.1307, 0.1194, 0.8282], ["Hf", 0.4373, 0.7653, 0.7856], ["O", 0.0183, 0.2708, 0.9543], ["Hf", 0.7968, 0.1095, 0.697], ["Ga", 0.9571, 0.582, 0.6717], ["O", 0.0493, 0.6813, 0.8082], ["Ga", 0.2195, 0.5397, 0.6146], ["N", 0.8858, 0.4381, 0.6508], ["O", 0.7644, 0.8671, 0.5832], ["O", 0.4934, 0.007, 0.5029], ["N", 0.8756, 0.8639, 0.9758], ["Hf", 0.8242, 0.0287, 0.5961], ["Hf", 0.8696, 0.8941, 0.9075], ["Ga", 0.1674, 0.5365, 0.9106], ["Hf", 0.0556, 0.2151, 0.7382], ["O", 0.6116, 0.8569, 0.7918], ["Hf", 0.6244, 0.1333, 0.9038], ["O", 0.7909, 0.532, 0.5572], ["O", 0.9015, 0.2582, 0.7053], ["O", 0.7936, 0.9483, 0.8486], ["O", 0.2679, 0.8897, 0.9696], ["Ga", 0.6274, 0.164, 0.5265], ["N", 0.1853, 0.5302, 0.5579], ["O", 0.1291, 0.0923, 0.9884], ["N", 0.6958, 0.3728, 0.7759], ["O", 0.5115, 0.2361, 0.9404], ["O", 0.6866, 0.328, 0.5248], ["N", 0.0704, 0.9697, 0.8081], ["O", 0.1511, 0.6892, 0.4766], ["O", 0.971, 0.0518, 0.7163], ["N", 0.2934, 0.0827, 0.8192], ["Hf", 0.9424, 0.5962, 0.855], ["Ga", 0.4483, 0.4649, 0.6366], ["Hf", 0.3185, 0.7514, 0.9284], ["O", 0.9741, 0.7697, 0.8776], ["O", 0.3702, 0.7152, 0.717], ["O", 0.1416, 0.1298, 0.6487], ["O", 0.2286, 0.5419, 0.7331], ["N", 0.6616, 0.1347, 0.4688], ["O", 0.0317, 0.7597, 0.556], ["O", 0.4829, 0.2246, 0.5467], ["O", 0.1452, 0.9557, 0.5197], ["O", 0.361, 0.3291, 0.7251], ["Ga", 0.7833, 0.4532, 0.5065], ["O", 0.4222, 0.9337, 0.754], ["Ga", 0.093, 0.4138, 0.5354], ["O", 0.5286, 0.8188, 0.6433], ["O", 0.3788, 0.6178, 0.6243], ["Ga", 0.1717, 0.6777, 0.5334], ["O", 0.7974, 0.5735, 0.7221], ["O", 0.6848, 0.2053, 0.8517], ["Hf", 0.2813, 0.2364, 0.6756], ["O", 0.6421, 0.6317, 0.6383], ["O", 0.0642, 0.4733, 0.8286], ["O", 0.4684, 0.4621, 0.5038], ["O", 0.8576, 0.8408, 0.7648], ["Ga", 0.5407, 0.3814, 0.5471], ["O", 0.0087, 0.5368, 0.9073], ["N", 0.2256, 0.6045, 0.9613], ["O", 0.1694, 0.2972, 0.5016], ["N", 0.2311, 0.1336, 0.7319], ["O", 0.8433, 0.4304, 0.8518], ["Ga", 0.3996, 0.1292, 0.5862], ["O", 0.264, 0.8839, 0.8837]]}, "definitions": "The barrier for holes is the channel's valence edge less the insulator's, and that for electrons is the insulator's conduction edge less the channel's. By our own rule, the glass's valence edge passes over one filled level for every 20 anions, which in oxides usually puts it 0.2 to 0.7 eV under the highest, and with nitrogen can put it further. Its conduction edge passes over up to as many empty levels that are spread over fewer than ten atoms.", "run_times": ["r²SCAN and HSE06 on the channel's crystal in our DFT code (8 atoms): 227 s on 16 vCPUs (AMD EPYC).", "melt, quench and vibrations of the glass with PET-MAD, 6 runs (111 atoms): 2,566 to 2,817 s each on 4 vCPUs (AMD EPYC).", "r²SCAN relaxation of the glass in our DFT code, 6 runs (111 atoms): 269 to 563 s each on 16 vCPUs (Intel Xeon).", "levels of the glass in our DFT code, once with HSE06 and twice with dielectric-dependent PBE0, 6 runs (111 atoms): 562 to 1,971 s each on 16 vCPUs (AMD EPYC, Intel Xeon).", "melt and quench of the insulator on the channel with PET-MAD, 10 runs (234 atoms): 427 to 1,447 s each on 16 vCPUs (AMD EPYC, Intel Xeon).", "r²SCAN relaxation of the stack in our DFT code, 10 runs (234 atoms): 236 to 748 s each on 16 vCPUs (AMD EPYC, Intel Xeon)."]}